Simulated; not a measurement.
{"formula": "LaNi2Si", "space_group": "Cmcm", "property": "plasma frequency and Fermi velocity", "method": {"name": "r²SCAN", "program": "The DFT code and BoltzTraP2 26.3.1", "known_error": "In our tests on 28 metals, its plasma frequencies missed the measured ones by 13% in the median and were mostly too high, most of all in the magnets Fe and FeSn, at 1.7 and 2.6 times the measured."}, "notes": ["BoltzTraP2 interpolated the bands from 643 irreducible k-points. The sums over the Fermi surface are at 300 K, without spin–orbit coupling. The plasma frequency is Drude's, unscreened. All electrons are taken to have one mean free path λ, which isn't calculated. Correlations that make electrons heavier are left out."], "structure": {"cell": {"a": 4.035, "b": 17.114, "c": 3.981}, "sites": [["La", "4c", 0, 0.1022, 0.25], ["Ni", "4c", 0, 0.4579, 0.25], ["Ni", "4c", 0, 0.7515, 0.25], ["Si", "4c", 0, 0.3172, 0.25]], "relaxed_in": "r²SCAN", "starting_structure": "a calculated one from the Open Quantum Materials Database"}, "values": {"plasma_frequency_eV": 3.89, "rms_fermi_velocity_1e5_m_per_s": 3.84, "resistivity_times_mean_free_path_1e-16_ohm_m2": 13.4, "lowest_plasma_frequency_eV": 3.11, "highest_plasma_frequency_eV": 4.46, "resistivity_times_mean_free_path_along_best_axis_1e-16_ohm_m2": 10.4, "resistivity_times_mean_free_path_along_worst_axis_1e-16_ohm_m2": 20.2}, "ground_state": {"method": "r²SCAN", "program": "dft", "energy_above_hull_meV_per_atom": 40, "magnetic_order": "none"}, "notes_on_the_results": {"notes": ["The plasma frequency is 4.46 eV along c, 3.98 along a and 3.11 along b, with a root mean square of 3.89. On their own k-mesh, these sums have 0.67 states per eV and atom at the Fermi level.", "The resistivity times λ is 10.4 × 10⁻¹⁶ Ω m² along c, 12.7 along a and 20.2 along b, with a harmonic mean of 13.4.", "The remaining notes are on the crystal's structure and ground state.", "The crystal lies 40 meV per atom above another structure of this formula, a measured one (COD 7245810) in space group R-3m."]}, "run_times": {"this_property": ["r²SCAN single point with band energies (8 atoms, 360 k-points, bands at 102 k-points): 34 s on 4 vCPUs (Intel Xeon).", "r²SCAN single point with band energies, 4 runs (8 atoms, 360 k-points): from 5 s (bands at 258 k-points) to 20 s (bands at 320 k-points) on 16 vCPUs, summing to 47 s.", "BoltzTraP2, band interpolation and Boltzmann transport, 3 runs (8 atoms, 7 bands): from 6 s (102 irreducible k-points) to 11 s (643 irreducible k-points) on 4 vCPUs (AMD EPYC), summing to 24 s.", "Together these used 16 vCPU-minutes."]}}